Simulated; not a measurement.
{"film": "amorphous In–Zn oxide (In:Zn = 1:2)", "defect": "an oxygen vacancy", "method": "Plane-wave PAW DFT in VASP 6.6.1, with the potentials In_d, Ga_d_GW, Zn, O and H, at 450 eV, in a periodic amorphous cell of about 72 metal atoms, made self-consistent at the one k-point (¼, ¼, ¼). Each run begins with a rough one in PBEsol, which in a charged cell gives a BRMIX warning, as it starts from neutral atoms. Every run is a single point at a structure that r²SCAN relaxed in our DFT code, in a cell that a learned potential had quenched. A defect's structure is a minimum from a search about one site. It needn't be the lowest there, nor its charge the stable one. The cell has one defect for about 100 O, and a uniform background cancels any charge. Its O are matched to the perfect film's by the least movement, which also names any vacant site, and a distance from the defect is from the nearest of that site and its H. r²SCAN and LAK are meta-GGAs, and HSE06 is a screened hybrid. A hyperfine coupling, as ESR or ENDOR sees it, is between the cell's one unpaired electron and a nucleus, with the atoms at rest, scalar relativity and no spin–orbit coupling. It has an isotropic (Fermi contact) part and a dipolar one, and its principal values include both. The core's polarisation is included for O, and left out for the metals. The nuclear g-factors are 5.586 for ¹H, −0.758 for ¹⁷O, 1.231 for ¹¹⁵In, 1.344 for ⁶⁹Ga and 0.350 for ⁶⁷Zn, from PySCF's table. An atom's spin is that within its own sphere, so the atoms' spins add up to less than one, and H's small sphere holds only about 37% of a neutral H atom's. The spread is the share of the atoms over which the spin lies, by the participation ratio of their spins' sizes. The pattern's standard deviation is that in field of all the ESR lines together, resolved splittings included, from the couplings of all the cell's In, Ga and H, taken as those isotopes, over all directions, at a g of 2 and in a much greater field. It isn't one line's width, and where one nucleus gives most of it, ESR may see separate lines. In, Ga and Zn count as bonded to O within 2.65, 2.35 and 2.5 Å, and to H within 2.45, 2.2 and 2.25, and H to O within 1.3.", "film's_making": "The film is modelled by 7 cubic, periodic and stoichiometric cells of 156 atoms, with no surface and no hydrogen of their own. A learned potential cooled each from a melt, at 10 K/ps from 1,900 to 700 K, at no pressure. 1 more of this film's cells was dropped for beginning to crystallise. r²SCAN relaxed the cells to zero pressure, though a cube keeps a shear stress of about 1 GPa, and aged them: it put a vacancy (neutral, and +2) or a proton at each O, or a hydride beside each metal atom, relaxed, undid that and relaxed again, and kept any form that was over 0.04 eV lower with no O–O or metal–metal bond. A wider search can still find lower ones. A sputtered or ALD film isn't made so, and its structure may differ.", "known_errors": "Such a form is almost never the stable one, and many sites have none. Of about 2,100, 99% lay over the mean of the two neighbouring charges in HSE06, and a neutral H atom by 1.7 to 3.2 eV. In eight small radicals in r²SCAN, each element's largest principal values were on average within 3% of those of PySCF with all electrons. In another, whose spin lies in a p orbital of O, r²SCAN's isotropic part there was 50% too large, and HSE06's 4%. At a Zn with spin in its d shell, the core's term that is left out can exceed the isotropic coupling. In six defects' cells in r²SCAN, four k-points moved the largest isotropic coupling by at most 3%, though in three the gap closed, so a larger cell, which wasn't tried, might not hold the electron so. LAK's and HSE06's values are at r²SCAN's structure, and would differ at their own. No second code has repeated a film.", "lab_check": "Against the largest principal values at ten nuclei, of interstitial Zn in ZnSe, H in CaF₂, muonium in MgO and the radicals ZnH, GaO and InO, HSE06's median miss was 5%, with eight within 30%, which passes our bars of 15% and three quarters. r²SCAN's was 5%, and LAK's 6%. But the only Ga and In among them, in GaO and InO, were 46 and 68% too small in HSE06, 30 and 44% in r²SCAN, and 10 and 12% in LAK. We found no measured coupling of a vacancy, or in a film.", "series": "Hyperfine couplings: oxygen vacancies in amorphous In–Zn oxide (In:Zn = 1:2)", "cell": {"name": "cell 6, site 135, from a later search", "atoms_with_no_defect": "In24 Zn48 O84", "side_Å": 12.61, "film's_density_g/cm³": 6.17}, "charge": "+1", "metals_about_the_vacant_site_in_the_perfect_film": "InZn2", "atoms_within_4_Å_of_the_defect_or_described_below,_by_their_numbers_in_this_cell,_xyz_in_Å": "the vacant site: 0.00 0.00 0.00; Zn 44: 1.56 0.48 0.98; In 1: 0.50 -1.52 -1.23; Zn 25: -2.39 -1.45 0.71; O 96: 0.53 -2.90 0.34; O 107: 1.36 -0.16 -2.70; O 106: -3.02 0.27 0.23; O 115: 1.34 -0.12 2.78; O 78: -1.21 1.65 -2.34; O 140: 3.02 0.95 -0.14; Zn 28: -0.16 2.93 -1.44; O 113: -1.27 -1.49 -2.63; O 81: 1.52 2.37 1.80; Zn 42: -2.73 1.44 -1.34; Zn 34: -0.52 0.17 -3.39; O 131: -1.39 2.06 2.52; Zn 58: -0.36 -0.78 3.44; O 77: -2.06 -1.36 2.62; Zn 39: 2.47 1.36 -2.28; O 83: 1.76 3.01 -1.54; Zn 57: -0.15 3.41 1.92; In 0: -3.30 -1.85 -3.23; Zn 52: -0.77 -4.27 0.55", "about_this_form": ["In r²SCAN this form's highest filled level lies over the conduction edge or within 0.6 eV of it, so in a larger cell the band may take its electrons."], "electrons": "one more than O²⁻, OH⁻, H⁻ and H₂ need", "spin's_spread": {"r²SCAN": 0.064, "LAK": 0.06, "HSE06": 0.049}, "atom_with_the_most_spin_in_its_sphere": {"r²SCAN": "In 1", "LAK": "In 1", "HSE06": "In 1"}, "nuclei,_which_are_any_H_and_the_atoms_with_the_most_spin_or_contact_density": [{"nucleus": "¹¹⁵In of atom 1", "neighbours": "O at 2.08, 2.12, 2.18 and 2.27 Å; nearest metal Zn at 2.93 Å", "from_the_defect_Å": 2.02, "in_the_perfect_film": "O at 2.07, 2.07, 2.13, 2.22 and 2.22 Å; nearest metal Zn at 2.91 Å", "moved_from_there_Å": 0.15, "spin_in_s,_p_and_d": {"r²SCAN": "0.080 0.046 0.011", "LAK": "0.085 0.050 0.009", "HSE06": "0.099 0.048 0.013"}, "isotropic_coupling_MHz": {"r²SCAN": 2479, "LAK": 2478, "HSE06": 2792}, "principal_values_MHz": {"r²SCAN": [2425, 2430, 2583], "LAK": [2418, 2422, 2592], "HSE06": [2730, 2735, 2909]}}, {"nucleus": "¹⁷O of atom 96", "neighbours_(and_how_many_O_each_metal_has)": "Zn at 1.90 Å (4 O), Zn at 1.95 Å (4 O), In at 2.08 Å (4 O)", "from_the_defect_Å": 2.97, "in_the_perfect_film": "Zn at 1.90 Å (4 O), Zn at 1.93 Å (4 O), In at 2.07 Å (5 O)", "moved_from_there_Å": 0.26, "spin_in_s,_p_and_d": {"r²SCAN": "0.012 0.079 0.000", "LAK": "0.012 0.085 0.000", "HSE06": "0.013 0.081 0.000"}, "isotropic_coupling_MHz": {"r²SCAN": -104, "LAK": -106, "HSE06": -112}, "principal_values_MHz": {"r²SCAN": [-89, -89, -134], "LAK": [-91, -92, -135], "HSE06": [-96, -97, -145]}}, {"nucleus": "¹⁷O of atom 107", "neighbours_(and_how_many_O_each_metal_has)": "Zn at 1.93 Å (5 O), Zn at 2.00 Å (4 O), Zn at 2.03 Å (4 O), In at 2.18 Å (4 O)", "from_the_defect_Å": 3.02, "in_the_perfect_film": "Zn at 1.92 Å (4 O), Zn at 1.98 Å (4 O), Zn at 2.02 Å (4 O), In at 2.22 Å (5 O)", "moved_from_there_Å": 0.05, "spin_in_s,_p_and_d": {"r²SCAN": "0.007 0.065 0.000", "LAK": "0.007 0.068 0.000", "HSE06": "0.008 0.067 0.000"}, "isotropic_coupling_MHz": {"r²SCAN": -59.0, "LAK": -60.8, "HSE06": -63.5}, "principal_values_MHz": {"r²SCAN": [-46.4, -46.6, -83.9], "LAK": [-48.6, -48.9, -85.0], "HSE06": [-50.2, -50.3, -90.2]}}, {"nucleus": "⁶⁷Zn of atom 44", "neighbours": "O at 1.90, 1.91 and 2.06 Å; nearest metal Zn at 2.86 Å", "from_the_defect_Å": 1.9, "in_the_perfect_film": "O at 1.90, 1.94, 1.97 and 2.06 Å; nearest metal Zn at 2.92 Å", "moved_from_there_Å": 0.09, "spin_in_s,_p_and_d": {"r²SCAN": "0.023 0.028 0.013", "LAK": "0.022 0.030 0.015", "HSE06": "0.024 0.029 0.011"}, "isotropic_coupling_MHz": {"r²SCAN": 102, "LAK": 96, "HSE06": 103}, "principal_values_MHz": {"r²SCAN": [94, 99, 112], "LAK": [87, 93, 108], "HSE06": [96, 100, 114]}}, {"nucleus": "⁶⁷Zn of atom 52", "neighbours": "O at 1.90, 1.91, 1.99 and 2.06 Å; nearest metal Zn at 2.87 Å", "from_the_defect_Å": 4.37, "in_the_perfect_film": "O at 1.90, 1.94, 1.99 and 2.03 Å; nearest metal Zn at 2.71 Å", "moved_from_there_Å": 0.15, "spin_in_s,_p_and_d": {"r²SCAN": "0.003 0.003 0.003", "LAK": "0.003 0.003 0.003", "HSE06": "0.003 0.004 0.002"}, "isotropic_coupling_MHz": {"r²SCAN": 13.2, "LAK": 12.2, "HSE06": 13.3}, "principal_values_MHz": {"r²SCAN": [12.0, 12.4, 15.2], "LAK": [11.0, 11.4, 14.3], "HSE06": [12.3, 12.5, 15.2]}}, {"nucleus": "¹¹⁵In of atom 0", "neighbours": "O at 2.08, 2.14, 2.15, 2.15 and 2.27 Å; nearest metal Zn at 3.05 Å", "from_the_defect_Å": 4.98, "in_the_perfect_film": "O at 2.08, 2.13, 2.14, 2.16 and 2.25 Å; nearest metal Zn at 3.05 Å", "moved_from_there_Å": 0.02, "spin_in_s,_p_and_d": {"r²SCAN": "0.002 0.001 0.000", "LAK": "0.002 0.001 0.000", "HSE06": "0.002 0.001 0.000"}, "isotropic_coupling_MHz": {"r²SCAN": 62.5, "LAK": 44.3, "HSE06": 55.5}, "principal_values_MHz": {"r²SCAN": [61.2, 61.4, 64.9], "LAK": [43.1, 43.2, 46.5], "HSE06": [54.1, 54.3, 58.3]}}], "ESR_pattern's_standard_deviation_mT": {"whole": {"r²SCAN": 254.7, "LAK": 254.5, "HSE06": 286.7}, "without_the_nucleus_that_adds_most": {"r²SCAN": 9.8, "LAK": 7.0, "HSE06": 8.1}}, "run_times": ["r²SCAN single point with spin, and hyperfine couplings, in VASP (155 atoms): 1,473 s on 16 vCPUs (Intel Xeon).", "LAK single point with spin, and hyperfine couplings, in VASP (155 atoms): 1,954 s on 16 vCPUs (AMD EPYC).", "HSE06 single point with spin, and hyperfine couplings, in VASP (155 atoms): 2,721 s on 32 vCPUs (Intel Xeon)."]}